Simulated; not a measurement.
{"formula": "ScCrRu2C", "space_group": "P4/mmm", "property": "relaxed structure and formation energy", "method": {"name": "r²SCAN", "program": "dft", "known_error": "On magnetic metals in our tests, it missed measured formation enthalpies by 0.08 eV per atom and volumes by 2% on average. Its competing phases and elements may have used any of our builds. Put on one zero, their energies agreed within 0.13 meV per atom in nine of ten, but about one magnetic run in fifty ended in another state."}, "notes": ["A learned potential took the relaxation's first steps, and DFT finished it. No distortion of lower symmetry was looked for, except any that an order of spins or orbitals brings, so the crystal may be unstable against one.", "The hull is built from a list of measured and predicted phases of these elements, in the same method. Most of those were relaxed by a learned potential and then loosely by DFT, which in a few left the potential's cell as it was.", "In our tests the cohesive energies of 22 transition metals missed by 0.4 eV per atom on average, and a compound carries its elements' errors in proportion.", "The states at the Fermi level are averaged over about 0.1 eV.", "Our list of phases has no other structure of this formula, so none was compared.", "r²SCAN puts the magnetic metals Cr, Fe and Co too low in energy beside many of their compounds, so one that has been made can seem unstable, most of all where that element is among its competing phases. In our tests, the formation energies of CoSb, Co₂P, Zr₂Co, HfCo₂, FeGe, FeSi and Cr₃Si lay about 0.1 to 0.2 eV per atom above measured ones, but those of Pt's alloys with Cr or Fe (CrPt₃, FePt, FePt₃ and Fe₃Pt) lay about as far below.", "r²SCAN can give a metal moments that are too large, or that the real one lacks, and can choose the wrong order."], "values": {"formation_energy_eV_per_atom": -0.275, "energy_above_hull_meV_per_atom": 26, "cohesive_energy_eV_per_atom": 5.82, "band_gap_eV": 0.0, "states_at_fermi_level_per_eV_per_atom": 0.19, "unenhanced_sommerfeld_coefficient_mJ_per_K2_per_mol_of_atoms": 0.44, "density_g_per_cm3": 7.74, "volume_Å3_per_atom": 13.35, "magnetic_order": "antiferromagnetic", "kind_of_order_is_decided_in_this_method": true, "net_moment_μB_per_formula_unit": 0.0, "dimensions_of_bonding": 3, "is_polar": false, "nearest_neighbours_Å": {"Cr–C": 1.98, "Ru–C": 2.05, "Sc–Ru": 2.85}, "neighbours": {"Sc": "8 Ru at 2.85 Å and 4 Cr at 2.90 Å [cuboctahedron]", "Cr": "2 C at 1.98 Å (180° apart), 8 Ru at 2.85 Å and 4 Sc at 2.90 Å", "Ru": "2 C at 2.05 Å (180° apart), 4 Sc at 2.85 Å, 4 Cr at 2.85 Å and 4 Ru at 2.90 Å", "C": "2 Cr at 1.98 Å and 4 Ru at 2.05 Å [CCr₂Ru₄ octahedron]"}, "shortest_distances_of_other_pairs_Å": {"Sc–Sc": 3.96, "Cr–Cr": 3.96}, "lowest_mixture_of_other_formulas": [{"formula": "ScRu3C", "space_group": "Pm-3m", "share_of_atoms": 0.556, "formation_energy_eV_per_atom": -0.305, "structure_is_from": "the Materials Project"}, {"formula": "Cr", "share_of_atoms": 0.2}, {"formula": "Sc3RuC4", "space_group": "C2/m", "share_of_atoms": 0.178, "formation_energy_eV_per_atom": -0.589, "structure_is_from": "the Materials Project"}, {"formula": "ScRu2", "space_group": "P6_3/mmc", "share_of_atoms": 0.067, "formation_energy_eV_per_atom": -0.404, "structure_is_from": "the Materials Project"}], "energy_above_that_mixture_meV_per_atom": 26}, "structure": {"cell": {"a": 4.107, "c": 3.957}, "sites": [["Sc", "1a", 0, 0, 0], ["Cr", "1c", 0.5, 0.5, 0], ["Ru", "2e", 0, 0.5, 0.5], ["C", "1d", 0.5, 0.5, 0.5]], "relaxed_in": "r²SCAN", "before_relaxation": {"source": "a calculated one from the Alexandria database", "space_group": "P4/mmm", "cell": {"a": 4.136, "c": 3.928}, "sites": [["Sc", "1a", 0, 0, 0], ["Cr", "1c", 0.5, 0.5, 0], ["Ru", "2e", 0, 0.5, 0.5], ["C", "1d", 0.5, 0.5, 0.5]]}}, "notes_on_the_results": {"notes": ["The formation energy is relative to hcp Sc (ferromagnetic in r²SCAN, unlike the real metal; the moments lower that metal by about 40 meV per Sc atom), antiferromagnetic bcc Cr, hcp Ru and graphite.", "Its electrons could fill whole bands, but these overlap the next by at least 1.12 eV."]}, "run_times": {"relaxation_and_ground_state": ["The learned potential PET-OMat, first guess at the structure, which DFT may not use (5 atoms): 7 s on 4 vCPUs (AMD EPYC).", "r²SCAN single point, 9 runs: from 5 s (5 atoms, 432 k-points, light settings) to 18 s (10 atoms, 216 k-points, spin-polarised, light settings) on 4 vCPUs (AMD EPYC), summing to 1.8 min.", "r²SCAN single point (10 atoms, 9×9×9 k-mesh, spin-polarised): 11 s on 16 vCPUs (AMD EPYC).", "r²SCAN relaxation (5 atoms, 588 k-points, spin-polarised, 5 steps): 16 s on 4 vCPUs (AMD EPYC).", "r²SCAN relaxation, 2 runs (spin-polarised): 8 s (5 atoms, 1,296 k-points, 4 steps) and 8 s (10 atoms, 7×7×7 k-mesh, 5 steps) on 16 vCPUs (AMD EPYC).", "r²SCAN single point with band energies (10 atoms, 9×9×9 k-mesh, bands at 150 k-points, spin-polarised): 18 s on 16 vCPUs (AMD EPYC).", "Together these used 21 vCPU-minutes."]}}